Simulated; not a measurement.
{"formula": "BiMnO(PO4)", "space_group": "P-1", "property": "lattice thermal conductivity", "of": {"temperature_K": 600}, "method": {"name": "the phonons' Boltzmann equation with three-phonon, four-phonon and isotope scattering but none by spins, and wave-like tunnelling between branches, on forces from r²SCAN+U", "program": "The DFT code, phono3py 4.13 and FourPhonon 1.3, with our own scripts for the force constants", "known_error": "In our test of r²SCAN near 300 K on 7 crystals with such strongly damped phonons, it was typically a factor of 1.4 from the measured value, and mostly too low. None of those was a metal or a magnet, or held hydrogen."}, "notes": ["The crystal is taken as perfectly ordered, and any mixing of its elements on one kind of site, as in a solid solution, would usually lower the conductivity, and greatly if their masses differ widely.", "The conductivity is a mean over directions, for the perfect lattice as it is at 0 K, whether or not that survives to this temperature.", "The force constants were fitted to the forces in 70 randomly displaced supercells, with Born charges found by perturbation theory with PBEsol+U, on the crystal as relaxed in that, with a U of 3.9 eV on Mn.", "The forces are those of the antiferromagnetic state that was calculated, at 0 K. Heat that the spins carry is left out, and so is their scattering of phonons. That scattering would lower the lattice's part, above all where the spins are disordered. In our test at 300 K, MnF₂, MnO and MnTe, and NiO and Fe₂O₃ with a U, came out at 0.7 to 1.4 times their measured conductivities, but Cr₂O₃ at 3.4 times.", "The strongest bonds set the cubic forces' share, which says little of a loosely held atom.", "The carriers' medians are weighted by the heat that each mode carries, and that of the free path needn't be the product of the other two. These medians follow whichever modes still carry the heat, so more scattering can raise them.", "Branches are counted from the lowest at each wavevector.", "The phonons' mesh has 441 wavevectors, and a listed mode's share of the heat is that of all its equivalent wavevectors together. The modes nearest Γ also stand for the longer waves that the mesh misses, so their shares, and those of the lowest frequencies, depend on the mesh. The four-phonon rates are sampled at random, so the lifetime and share of a mode that is scattered mostly that way can be far off.", "Tunnelling between branches is in the conductivity, and is left out of the shares of the heat and of the medians.", "The heat capacity and the diffusivity too are the vibrations' alone.", "Wavevectors q are in the reciprocal axes of the conventional cell.", "The vibrations are calculated without spin–orbit coupling, which can shift them with such heavy atoms.", "The remaining notes are on the crystal's structure and ground state.", "In our tests on oxides of divalent Mn or Ni, the gap in r²SCAN with a U was mostly too narrow, by up to 1.8 eV.", "With spin–orbit coupling a gap in r²SCAN+U is usually too narrow, so it needn't be nearer the real one than the gap without.", "r²SCAN+U can choose the wrong magnetic order, or give one to a crystal that really has none."], "caution": "Some of these results are doubtful; see the notes after them.", "structure": {"cell": {"a": 5.322, "b": 6.748, "c": 6.792, "alpha": 110.26, "beta": 107.37, "gamma": 97.79}, "sites": [["Bi", "2i", 0.105, 0.2695, 0.047], ["Mn", "2i", 0.3298, 0.8718, 0.7085], ["P", "2i", 0.3349, 0.3247, 0.6212], ["O", "2i", 0.1063, 0.2815, 0.395], ["O", "2i", 0.2207, 0.176, 0.7219], ["O", "2i", 0.2626, 0.9998, 0.0451], ["O", "2i", 0.4057, 0.7285, 0.4106], ["O", "2i", 0.4048, 0.5695, 0.7833]], "relaxed_in": "r²SCAN+U (U = 1.7 eV on Mn)", "starting_structure": "a calculated one from the Open Quantum Materials Database"}, "values": {"conductivity_W_per_m_K": 1.6, "conductivity_by_axis_W_per_m_K": {"a": 1.7, "b": 1.4, "c": 1.7}, "principal_conductivities_W_per_m_K": [1.2, 1.7, 1.9], "isotopically_pure_conductivity_W_per_m_K": 1.6, "conductivity_in_100_nm_grains_W_per_m_K": 1.4, "conductivity_by_axis_within_one_100_nm_grain_W_per_m_K": {"a": 1.4, "b": 1.3, "c": 1.5}, "frequency_below_which_heat_is_carried_in_100_nm_grains_cm-1": {"50%": 45, "90%": 292}, "percent_of_heat_by_the_lowest_three_branches_in_100_nm_grains": 71, "lattice_thermal_diffusivity_mm2_per_s": 0.57, "isochoric_heat_capacity_MJ_per_m3_K": 2.82, "heat_carriers": {"median_free_path_nm": 15, "median_speed_km_per_s": 2.3, "median_lifetime_ps": 5.8, "percent_of_heat_capacity_that_carries_half_the_heat": 0.48}, "frequency_below_which_heat_is_carried_cm-1": {"50%": 39, "90%": 234}, "percent_of_heat_by_frequency_cm-1": {"0 to 100": 82, "100 to 200": 7, "200 to 300": 3, "300 to 400": 1, "400 to 500": 2, "500 to 600": 2, "over 600": 3}, "percent_of_heat_by_branch": {"1": 30, "2": 27, "3": 19, "4": 3, "5": 3, "6": 1, "7 to 48": 17}, "modes_that_carry_the_most_heat": [{"branch": 2, "at": "q = (1/9, 0, 0)", "equivalent_wavevectors": 2, "frequency_cm-1": 20, "speed_km_per_s": 2.6, "lifetime_ps": 41, "percent_of_heat": 3.7}, {"branch": 3, "at": "q = (0, 0, 1/7)", "equivalent_wavevectors": 2, "frequency_cm-1": 38, "speed_km_per_s": 4.5, "lifetime_ps": 9.6, "percent_of_heat": 2.6}, {"branch": 3, "at": "q = (0, 1/7, 0)", "equivalent_wavevectors": 2, "frequency_cm-1": 36, "speed_km_per_s": 4.5, "lifetime_ps": 9.1, "percent_of_heat": 2.5}, {"branch": 3, "at": "q = (1/9, 0, 0)", "equivalent_wavevectors": 2, "frequency_cm-1": 34, "speed_km_per_s": 4.5, "lifetime_ps": 9.4, "percent_of_heat": 2.5}, {"branch": 1, "at": "q = (1/9, 0, 0)", "equivalent_wavevectors": 2, "frequency_cm-1": 13, "speed_km_per_s": 1.9, "lifetime_ps": 52, "percent_of_heat": 2.4}, {"branch": 1, "at": "q = (0, 1/7, −1/7)", "equivalent_wavevectors": 2, "frequency_cm-1": 13, "speed_km_per_s": 2.0, "lifetime_ps": 43, "percent_of_heat": 2.3}, {"branch": 2, "at": "q = (0, 0, 1/7)", "equivalent_wavevectors": 2, "frequency_cm-1": 25, "speed_km_per_s": 3.2, "lifetime_ps": 16, "percent_of_heat": 2.3}, {"branch": 3, "at": "q = (1/9, 0, −1/7)", "equivalent_wavevectors": 2, "frequency_cm-1": 43, "speed_km_per_s": 4.6, "lifetime_ps": 7.5, "percent_of_heat": 2.2}], "heat_capacity_weighted_anharmonic_linewidth_percent_of_frequency": 5.8, "cubic_forces_at_classical_thermal_displacements_percent_of_harmonic": 20, "four_phonon_percent_of_heat_carrying_phonons_scattering": 16, "tunnelling_percent_of_conductivity": 27}, "ground_state": {"method": "r²SCAN+U", "program": "dft", "energy_above_hull_meV_per_atom": 0, "magnetic_order": "antiferromagnetic"}, "notes_on_the_results": {"notes": ["The direction of the lowest principal value lies 37° from b.", "The conductivity would be 16% higher without four-phonon scattering, and unchanged in the relaxation-time approximation.", "Our own correction for the longest sound waves, which phono3py's mesh samples poorly, gives 13% of the conductivity.", "The grains' walls are taken to scatter every phonon. The conductivity in grains includes 0.44 W/(m K) of tunnelling, which was calculated again with the walls' scattering added to the modes' widths. The values by axis within one grain include tunnelling.", "Tunnelling isn't calculated again for the mean values without four-phonon scattering and with one isotope of each element, but is held at 0.44 W/(m K).", "By the fitted force constants, the lowest optical mode at Γ is 60 cm⁻¹, with 78% of its kinetic energy on Bi and 13% on Mn; and the lowest mode of the waves that double the cell, at q = (0, 1/2, 1/2), is 38 cm⁻¹, with 67% of its kinetic energy on Bi, 14% on O and 13% on Mn. Under 40 cm⁻¹ the fit can be off by tens of cm⁻¹, and can hide a weak instability. A mode can be low because its atoms are heavy, so these shares needn't show which atom is held most loosely.", "At 600 K its phonons are strongly damped. Heat then also shifts their frequencies, which is left out, and can change the value by a third or more.", "A separate calculation of its harmonic spectrum, by frozen waves, found no imaginary mode at its own wavevectors."]}, "run_times": {"this_property": ["Drawing of randomly displaced supercells: 4 s on 4 vCPUs (AMD EPYC).", "r²SCAN+U single point, 74 runs (spin-polarised): from 15 s (96 atoms, 2 k-points) to 2.3 min (160 atoms, 4 k-points) on 16 vCPUs, summing to 51 min.", "PBEsol+U single point, 2 runs (32 atoms, spin-polarised): 10 s (24 k-points) and 37 s (96 k-points) on 16 vCPUs.", "PBEsol+U relaxation (32 atoms, 24 k-points, spin-polarised, 8 steps): 17 s on 16 vCPUs (AMD EPYC).", "PBEsol+U single point with band energies, 3 runs (32 atoms, 96 k-points, spin-polarised): from 27 s (bands at 15 k-points) to 50 s (bands at 107 k-points) on 16 vCPUs (AMD EPYC), summing to 1.9 min.", "PBEsol+U DFPT permittivity and Born charges with their ground state (32 atoms, 24 k-points, further k-points of its own for the field's response, spin-polarised): 45 s on 16 vCPUs (AMD EPYC).", "phono3py and FourPhonon, phonon Boltzmann transport with three-phonon scattering and randomly sampled four-phonon processes, after a fit of force constants to given forces (16 atoms, 441 three-phonon q-points): 10 min on 16 vCPUs (Intel Xeon).", "Together these used 17 vCPU-hours."]}}